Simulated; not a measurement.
{"formula": "Nb5GaSb2", "space_group": "I4/mcm", "property": "core-level binding energy in X-ray photoemission", "of": {"line": "Ga 2p3/2"}, "method": {"name": "HSE06 without the valence electrons' spin–orbit coupling, with a core electron lifted to the Fermi level on one atom in a supercell of 48 atoms, and the valence electrons relaxed (ΔSCF)", "program": "dft", "known_error": "In our tests without moments, this calculation in HSE06 put 15 measured lines of elements past Ti too low by 0.4 to 2.8 eV, so only differences between one element's crystals should be set against measurements."}, "notes": ["The energies are the calculation's own, with no measured line to set their scale. In the supercell, the DFT code's search for a lower state of the electrons was off. Satellites, vibrations and surfaces are left out."], "structure": {"cell": {"a": 10.588, "c": 5.213}, "sites": [["Nb", "4b", 0, 0.5, 0.25], ["Nb", "16k", 0.0722, 0.2199, 0], ["Ga", "4a", 0, 0, 0.25], ["Sb", "8h", 0.1685, 0.6685, 0]], "relaxed_in": "r²SCAN", "starting_structure": "a calculated one from the Materials Cloud three-dimensional crystals database, as copied in the data set Massive Atomic Diversity"}, "values": {"binding_energy_from_the_fermi_level_eV": 1113.16, "counted_from": "the Fermi level"}, "ground_state": {"method": "r²SCAN", "program": "dft", "energy_above_hull_meV_per_atom": 9, "magnetic_order": "none"}, "notes_on_the_results": {"notes": ["The same calculation in plain r²SCAN gives 1118.61 eV. Part of that difference is the core's own, and alike in all of the element's crystals."]}, "run_times": {"this_property": ["HSE06 single point (16 atoms, 81 k-points): 51 s on 16 vCPUs (AMD EPYC).", "HSE06 ΔSCF core-level binding energy from a ground state and a spin-polarised core-hole run (48 atoms, 3×3×3 k-mesh): 29 min on 32 vCPUs (AMD EPYC).", "r²SCAN single point (16 atoms, 81 k-points): 15 s on 4 vCPUs (AMD EPYC).", "r²SCAN ΔSCF core-level binding energy from a ground state and a spin-polarised core-hole run (48 atoms, 3×3×3 k-mesh): 2.1 min on 16 vCPUs (AMD EPYC).", "Together these used 16 vCPU-hours."]}}